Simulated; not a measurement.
{"formula": "Hf2NiGeSi", "space_group": "C2/m", "property": "optical response and colour of a metal", "method": {"name": "r²SCAN", "program": "dft", "known_error": "In our tests on 21 metals, its reflectance near 633 nm missed the measured one by 4 percentage points in the median, but by 19 to 28 in copper, TiN and AuAl₂, and in an earlier test by 38 in VN."}, "notes": ["The spectrum is that of independent particles, without local fields or spin–orbit coupling. The free electrons' damping isn't calculated, but taken as 0.1 eV. The transitions between bands are smeared by 0.1 eV, and their lifetimes, which would smooth peaks and dips, are left out.", "A reflectance is a flat surface's at normal incidence, and the colour is that of its mirror reflection in daylight. They and ε are means over polarisations. The film is free-standing and has that mean ε, and the sunlight is AM1.5G. The sphere is far smaller than the wavelength, and a value for a range is a mean over photon energy.", "The lowest plasmon is taken as the first energy at which ε₁ rises through zero with an ε₂ under 2, or under 5 if that zero is sharp. The strongest peak of energy loss can lie far higher. Over 8 eV ε₁ often grazes zero, so the plasmon can be many eV wide, and another zero could have counted. Its energy hasn't been tested against measurement."], "structure": {"cell": {"a": 9.725, "b": 3.88, "c": 9.518, "beta": 117.92}, "sites": [["Hf", "4i", 0.001, 0, 0.1708], ["Hf", "4i", 0.1882, 0, 0.6069], ["Ni", "4i", 0.2776, 0, 0.1453], ["Ge", "4i", 0.475, 0, 0.6209], ["Si", "4i", 0.3538, 0, 0.9367]], "relaxed_in": "r²SCAN", "starting_structure": "a guess, made by putting other elements into another crystal's structure, and relaxing or resizing it with learned potentials"}, "values": {"unscreened_plasma_energy_of_free_electrons_eV": 2.95, "least_unscreened_plasma_energy_over_polarisations_eV": 2.77, "polarisation_of_plasmon_and_onset": "in the direction in which the crystal conducts best", "lowest_plasmon_eV": 18.97, "interband_onset_eV": null, "reflectance_percent": {"450 nm": 44, "550 nm": 51, "633 nm": 51, "650 nm": 51}, "permittivity_at_633_nm": {"ε1": 7.1, "ε2": 22}, "interband_ε2": {"0.5 eV": 53, "0.75 eV": 30, "1 eV": 27, "1.25 eV": 21, "1.5 eV": 21, "2 eV": 22, "3 eV": 14, "5 eV": 11}, "colour_CIELAB": {"L*": 76, "a*": -1, "b*": 6, "C*": 6}, "sunlight_absorbed_by_an_opaque_piece_percent": 49, "daylight_through_a_10_nm_film_percent": 23, "width_of_hyperbolic_range_eV": 0.0, "absorption_of_a_small_sphere_in_water_um2_per_um3": {"400 to 700 nm": 13, "700 to 1350 nm": 5.3}, "mean_interband_ε2_from_800_to_2500_nm": 27}, "ground_state": {"method": "r²SCAN", "program": "dft", "energy_above_hull_meV_per_atom": 0, "magnetic_order": "none"}, "notes_on_the_results": {"notes": ["The free electrons' plasma energy is 2.95 eV (3.2 at 31° from c, 2.8 along b and 2.8 at 59° from a). The plasmon is given for light polarised in the direction in which the crystal conducts best. That polarisation's ε₁ first rises through zero at 1.22 eV, but with an ε₂ of 20 that is too damped to count as a plasmon. The lowest zero that is sharp, or has little loss, is the plasmon at 18.97 eV.", "For light polarised in the direction in which the crystal conducts best, the ε₂ of the transitions between bands is already over 1 at 0.3 eV, the lowest energy that is looked at, so no onset is given. A clear window, in which it stays under 1 just above the plasmon, is looked for only where the plasmon lies under 5 eV.", "At 633 nm, depending on the polarisation, the reflectance runs from 48 to 53%, a contrast of 6 points by the unrounded values.", "The absorption of a small sphere of it in water has no strong, clear peak between 0.5 and 5 eV, but rises to 41 μm² per μm³ by 5 eV. The sphere's plasmon needs ε₁ near −3.5 and a small ε₂.", "From 0.57 eV to 1.30 eV, ε₁ is negative for one polarisation and positive for another, and that is the widest of several such stretches. But to count as hyperbolic it has to be larger in size than ε₂ in both, and no such range is 0.05 eV wide. Within that stretch it comes nearest at 0.78 eV, where ε is −15 + 34i at 14° from c and 11 + 26i along b."]}, "run_times": {"this_property": ["r²SCAN single point with independent-particle optics (10 atoms, 450 k-points, 168 bands, k·p interpolation between the k-points): 74 s on 16 vCPUs (AMD EPYC)."]}}